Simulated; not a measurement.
{"formula": "Ra6S5", "space_group": "C2/m", "property": "relaxed structure and formation energy", "method": {"name": "r²SCAN+rVV10", "program": "dft", "known_error": "On compounds with a large volume per atom in our tests, it missed measured formation enthalpies by 0.06 eV per atom and volumes by 1.7% on average."}, "notes": ["A learned potential took the relaxation's first steps, and DFT finished it. No distortion of lower symmetry was looked for, except any that an order of spins or orbitals brings, so the crystal may be unstable against one.", "The values with spin–orbit coupling rest on a further run, with no atom moved. All the others leave it out.", "The hull is built from a list of measured and predicted phases of these elements, in the same method. Most of those were relaxed by a learned potential and then loosely by DFT, which in a few left the potential's cell as it was.", "The states at the Fermi level are averaged over about 0.1 eV.", "A label such as Ra1 counts that element's sites, in the structure's order.", "The formation energy is relative to bcc Ra and orthorhombic S₈.", "Our list of phases has no other structure of this formula, so none was compared.", "Nearly all the compounds of Ra from which the hull is built are copies of like elements' compounds, so a missing competing phase is likelier than usual.", "Radium has no stable isotope, so this crystal is radioactive."], "structure": {"cell": {"a": 8.084, "b": 13.996, "c": 8.085, "beta": 109.48}, "sites": [["Ra", "4i", 0.2483, 0, 0.7519], ["Ra", "8j", 0.2511, 0.3323, 0.7505], ["S", "2a", 0, 0, 0], ["S", "4g", 0, 0.3325, 0], ["S", "4h", 0, 0.1664, 0.5]], "relaxed_in": "r²SCAN+rVV10", "before_relaxation": {"source": "a guess, made by putting other elements into another crystal's structure, with its cell estimated from like compounds, by learned potentials and a fit to DFT's volumes", "space_group": "C2/m", "cell": {"a": 8.071, "b": 13.956, "c": 8.052, "beta": 109.62}, "sites": [["Ra", "4i", 0.2509, 0, 0.7511], ["Ra", "8j", 0.2498, 0.3336, 0.7494], ["S", "2a", 0, 0, 0], ["S", "4g", 0, 0.3294, 0], ["S", "4h", 0, 0.1658, 0.5]]}}, "values": {"formation_energy_eV_per_atom": -2.034, "energy_above_hull_meV_per_atom": 47, "cohesive_energy_eV_per_atom": 4.34, "band_gap_eV": 0.0, "states_at_fermi_level_per_eV_per_atom": 0.34, "unenhanced_sommerfeld_coefficient_mJ_per_K2_per_mol_of_atoms": 0.8, "density_g_per_cm3": 5.84, "volume_Å3_per_atom": 39.2, "magnetic_order": "none", "formation_energy_with_spin_orbit_eV_per_atom": -2.034, "band_gap_with_spin_orbit_eV": 0.0, "states_at_fermi_level_with_spin_orbit_per_eV_per_atom": 0.34, "dimensions_of_bonding": 3, "is_polar": false, "nearest_neighbours_Å": {"Ra–S": 3.28}, "neighbours": {"Ra1": "5 S (1 at 3.28, 2 at 3.30 and 2 at 3.31 Å) [RaS₅ square pyramid]", "Ra2": "5 S (1 at 3.28 and 4 at 3.30 Å) [RaS₅ square pyramid]", "S1": "6 Ra (2 at 3.28 and 4 at 3.30 Å)", "S2": "6 Ra (2 at 3.28, 2 at 3.30 and 2 at 3.31 Å)", "S3": "6 Ra at 3.30 Å"}, "lowest_mixture_of_other_formulas": [{"formula": "RaS", "space_group": "Fm-3m", "share_of_atoms": 0.909, "formation_energy_eV_per_atom": -2.289, "structure_is_by_analogy": true}, {"formula": "Ra", "share_of_atoms": 0.091}], "energy_above_that_mixture_meV_per_atom": 47}, "notes_on_the_results": {"notes": ["Through its 5 S, each Ra shares edges with 8 Ra, and corners with 9 Ra (Ra–S–Ra 90 to 180°).", "The relaxed crystal is itself among the listed phases, one built by analogy with a form of Sr₆S₅.", "No moments survive from a start with parallel spins."]}, "run_times": {"relaxation_and_ground_state": ["The learned potential PET-MAD, first guess at the structure, which DFT may not use (11 atoms): 7 s on 4 vCPUs (AMD EPYC).", "r²SCAN+rVV10 single point (11 atoms, 3×3×3 k-mesh, spin-polarised): 2.3 min on 4 vCPUs (Intel Xeon).", "r²SCAN+rVV10 single point, 2 runs (11 atoms, 84 k-points, light settings): 21 s and 51 s (spin-polarised) on 16 vCPUs (Intel Xeon).", "r²SCAN+rVV10 relaxation, 3 runs (11 atoms): from 87 s (60 k-points, 6 steps) to 2.1 min (96 k-points, 5 steps) on 16 vCPUs (Intel Xeon), summing to 5.1 min.", "r²SCAN+rVV10 single point with band energies (11 atoms, 96 k-points, bands at 150 k-points): 91 s on 16 vCPUs (Intel Xeon).", "r²SCAN+rVV10 single point with density of states (11 atoms, 45 k-points, 360-point k-mesh for the density of states): 50 s on 16 vCPUs (Intel Xeon).", "r²SCAN+rVV10+SOC single point with density of states (11 atoms, 45 k-points, 360-point k-mesh for the density of states): 13 min on 16 vCPUs (Intel Xeon).", "Together these used 5.8 vCPU-hours."]}}